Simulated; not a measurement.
{"formula": "CrTiWO6", "space_group": "P4_2nm", "property": "magnetic ordering temperature, exchange couplings and magnons", "method": {"name": "r²SCAN+U (U = 1 eV on Cr, 1.4 eV on Ti and 3 eV on W) fit to collinear orders' energies, with a classical Monte Carlo", "program": "The DFT code and UppASD 6.0.2", "known_error": "On oxides and fluorides with a U it was mostly too low, and came within a quarter of the measured ordering temperature for 7 of 9 in our first test but only 1 of 11 in a second, where it gave 0.1 to 2 times the measured one, and it was far too high for a ferromagnetic iodide."}, "notes": ["The couplings are from the energies of collinear orders, with the relaxed crystal held. 21 runs were made, in cells of up to 36 atoms. The k-meshes have 24 to 75 points.", "The Curie–Weiss temperature is much rougher than an ordering temperature, and can have the wrong sign where couplings compete.", "A coupling's neighbours are the number of such pairs that an atom of its first site has, on average.", "With a U the couplings and magnons may still be too strong. Classical spins order too low, which can hide that in the temperature.", "The values leave out spin–orbit coupling.", "The remaining notes are on the crystal's structure and ground state.", "The gap in r²SCAN+U may be too narrow, but a U on Mo or W can also open a gap in a crystal that is really a metal.", "The magnetic orders were compared without spin–orbit coupling, which is strong on W, and can change which is lowest.", "r²SCAN+U can choose the wrong magnetic order, or give one to a crystal that really has none."], "structure": {"cell": {"a": 4.573, "c": 9.117}, "sites": [["Cr", "2a", 0, 0, 0], ["Ti", "2a", 0, 0, 0.3384], ["W", "2a", 0, 0, 0.6665], ["O", "4c", 0.196, 0.196, 0.4956], ["O", "4c", 0.1961, 0.1961, 0.833], ["O", "4c", 0.2016, 0.2016, 0.167]], "relaxed_in": "r²SCAN+U (U = 1 eV on Cr, 1.4 eV on Ti and 3 eV on W)", "starting_structure": "a calculated one from the Alexandria database"}, "values": {"curie_temperature_K": 87, "mean_field_temperature_K": 149, "curie_weiss_temperature_K": 92, "model_keeps_the_order": true, "magnon_bandwidth_meV": 113, "spin_wave_stiffness_meV_Å2": 54, "exchange_stiffness_pJ_per_m": 0.91, "mean_spins_with_what_they_induce_μB": {"Cr": 3.0, "W": 1.0}, "chief_couplings": [{"pair": "Cr–W", "distance_Å": 3.04, "neighbours": 1, "J_meV": 10.3}, {"pair": "Cr–W", "distance_Å": 3.57, "neighbours": 2, "J_meV": 12.8}, {"pair": "Cr–W", "distance_Å": 3.57, "neighbours": 2, "J_meV": 3.0}, {"pair": "Cr–W", "distance_Å": 5.49, "neighbours": 4, "J_meV": 0.3}, {"pair": "Cr–W", "distance_Å": 6.08, "neighbours": 1, "J_meV": -0.9}, {"pair": "Cr–W", "distance_Å": 7.15, "neighbours": 2, "J_meV": 0.09}, {"pair": "Cr–Cr", "distance_Å": 4.57, "neighbours": 4, "J_meV": 0.46}, {"pair": "Cr–Cr", "distance_Å": 5.59, "neighbours": 4, "J_meV": -0.3}, {"pair": "Cr–Cr", "distance_Å": 5.59, "neighbours": 4, "J_meV": -0.05}, {"pair": "Cr–Cr", "distance_Å": 6.47, "neighbours": 2, "J_meV": -0.8}, {"pair": "W–W", "distance_Å": 5.59, "neighbours": 8, "J_meV": 0.12}, {"pair": "W–W", "distance_Å": 6.47, "neighbours": 2, "J_meV": -3.7}]}, "ground_state": {"method": "r²SCAN+U", "program": "dft", "energy_above_hull_meV_per_atom": 6, "magnetic_order": "ferromagnetic"}, "notes_on_the_results": {"notes": ["They are fitted to E = −Σ J e·e over pairs of unit vectors, so a positive J favours parallel spins. There are 14 couplings, out to 7.1 Å, which take in those of longer bonds. Of the couplings, 1 is too small to tell from none, and taken as none. The fit has no separate term for 2 bonds within that reach. The fit misses the energies by 0.03 meV per spin, where those energies span 42 meV per spin.", "All of one atom's couplings add up to: Cr +41.2, W +35.9 meV.", "In the model this order is stable against every small turn, so no spiral, canting or other order lies lower.", "The magnons are from linear spin-wave theory without anisotropy. Their stiffness is the geometric mean of three principal values that run from 47 to 71 meV Å².", "With the same couplings, quantum spins that all had one S would have mean-field and Curie–Weiss temperatures (S + 1)/S times as large as these classical ones. But the model's moments differ in size, and if the real spins do too, no such factor holds."]}, "run_times": {"this_property": ["r²SCAN+U single point, 14 runs (spin-polarised): from 26 s (18 atoms, 75 k-points) to 72 s (36 atoms, 24 k-points) on 4 vCPUs (AMD EPYC), summing to 12 min.", "r²SCAN+U single point, 7 runs (36 atoms, spin-polarised): from 22 s to 36 s (both of those: 24 k-points) on 16 vCPUs (AMD EPYC), summing to 3.0 min.", "UppASD, classical Heisenberg Monte Carlo temperature scan with the model's ground state and spin waves (4 spins and 48 couplings per cell, supercells of some thousands of spins): 14 s on 16 vCPUs (Intel Xeon).", "Together these used 99 vCPU-minutes."]}}